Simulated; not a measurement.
{"formula": "SrGaAlS4", "space_group": "P4/nbm", "property": "point defect", "of": {"defect": "Ga on Al's site"}, "method": {"name": "DD-RSH-CAM supercell at one k-point, with the atoms held where r²SCAN left them after a search in PBEsol, and corrected for its size", "program": "VASP 6.6.1, with our DFT code for the band gap and the permittivities, and pydefect 0.10.1 for the correction"}, "notes": ["Charges from +2 to −2 were calculated, in a supercell of 56 atoms whose images lie 11.9 Å apart. There, at one mean-value k-point, away from Γ, VASP relaxed 15 defect structures with PBEsol, and then, with r²SCAN, the best at each charge that the defect held. A relaxation stops, often at its first step in the second functional, once it is predicted to gain under 4 meV more in the first or 8 meV in the second, and that gain is counted. One that runs out of steps may have up to 50 meV left. The size correction (after Kumagai and Oba) uses a static permittivity of 7.9 to 9.5 by axis.", "An electron that might trap itself beside it wasn't sought. Only the nearest neighbours are listed, so longer bonds may be left out.", "The remaining notes are on the crystal's structure and ground state.", "The gap in r²SCAN is typically 20 to 30% too narrow, by our tests."], "caution": "Some of these results are doubtful; see the notes after them.", "values": {"host_band_gap_eV": 4.66, "stable_charges": [1, 0], "transition_levels": [{"charges": "+1/0", "above_valence_band_eV": 0.1, "below_conduction_band_eV": 4.56}]}, "structure": {"origin_choice": 2, "cell": {"a": 7.487, "c": 5.948}, "sites": [["Sr", "2a", 0.25, 0.25, 0], ["Ga", "2d", 0.75, 0.25, 0.5], ["Al", "2c", 0.75, 0.25, 0], ["S", "8m", 0.0873, 0.9127, 0.2445]], "relaxed_in": "r²SCAN", "starting_structure": "a calculated one, made by putting other elements into a structure from the Materials Project or the Crystallography Open Database and relaxing it with the learned potential PET-OMat"}, "ground_state": {"method": "r²SCAN", "program": "our DFT code", "energy_above_hull_meV_per_atom": 21, "magnetic_order": "none"}, "notes_on_the_results": {"notes": ["VASP then ran DD-RSH-CAM on three of the defect's structures and on the perfect cell, with the atoms held. Those are the states that were stable in r²SCAN or might become so, and the hybrid hasn't tested any other charge. The valence-band top is the perfect cell's highest level, moved by r²SCAN's step from its k-point to the true top, and the gap of 4.7 eV is DD-RSH-CAM's by our DFT code. DD-RSH-CAM's share of exact exchange falls from 100% at short range to 22% at long range, which is the inverse of the crystal's electronic permittivity, and is half way between at 0.4 Å.", "As the Fermi level rises through the gap, the defect's charge goes from +1 to 0. (+1/0) lies 0.10 eV above the valence-band top and 4.56 eV below the conduction-band bottom. No negative state was found to be stable in the gap.", "Counting from the valence-band top, the study from r²SCAN's energies, in HSE06's gap of 3.7 eV, has (+1/0) at 0.11 eV. That puts (+1/0) 3.64 eV below HSE06's conduction-band bottom. That study's energy at a charge of +1 isn't plain r²SCAN's, whose self-interaction tends to spread a carrier. The trapped hole's energy is taken from its orbital, as calculated in the same structure without that carrier.", "At a charge of 0, it has 4 S at 2.29 Å, where Al had 4 S at 2.25 Å. At a charge of +1, with one unpaired electron and 59% of the atoms' spin on one S, it has 4 S at 2.25 to 2.31 Å, where Al had 4 S at 2.25 Å.", "The level (+1/0) lies so near the valence-band top that the charge +1 may not be stable."], "on_the_method": {"known_error": "This sort of defect wasn't checked systematically, but donors' levels deeper than 0.1 eV were 0.4 eV from measured ones on average, and anion vacancies' 0.2 eV."}}, "run_times": {"this_property": ["Our DFT code, r²SCAN DFPT permittivity and Born charges with their ground state (14 atoms, 36 k-points, further k-points of its own for the field's response): 14 s on 16 vCPUs (AMD EPYC).", "Our DFT code, RPA@r²SCAN dielectric matrix at one q-point with its ground state (14 atoms, 2 k-points, 1,391 empty bands, 150 eV screening cutoff): 35 s on 16 vCPUs (AMD EPYC).", "Our DFT code, DD-RSH-CAM single point (14 atoms, 16 k-points): 26 s on 16 vCPUs (AMD EPYC).", "Our DFT code, DD-RSH-CAM's screened stand-in single point with band energies (14 atoms, 16 k-points, bands at 2 k-points): 43 s on 16 vCPUs (AMD EPYC).", "Our DFT code, r²SCAN single point (14 atoms, 36 k-points): 10 s on 4 vCPUs (AMD EPYC).", "Our DFT code, HSE06 single point with band energies (14 atoms, 16 k-points, bands at 2 k-points): 41 s on 16 vCPUs (AMD EPYC).", "Our DFT code, r²SCAN single point with band energies (14 atoms, 54 k-points, bands at 4 k-points): 9 s on 4 vCPUs (AMD EPYC).", "Our DFT code, r²SCAN DFPT Γ-point phonons, permittivity and Born charges with their ground state (14 atoms, 36 k-points, further k-points of its own for the field's response): 23 s on 16 vCPUs (AMD EPYC).", "pydefect, finite-size charge corrections, 19 runs: 2 to 4 s each on 4 vCPUs (Intel Xeon), summing to 43 s.", "Its runs, timed or not, include those on the perfect crystal, and the semilocal search for the defect's structures."]}}